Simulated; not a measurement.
{"formula": "Ti3Al", "space_group": "P6_3/mmc", "property": "barrier to an atom's migration", "of": {"atom": "Ti", "mechanism": "vacancy", "path": "the easiest"}, "method": {"name": "r²SCAN in a supercell, on paths from nudged elastic bands in the learned potential PET-MAD", "program": "Our DFT code, with UPET 0.3.1 and ASE 3.30 for the paths", "known_error": "For vacancies in eight pure metals in our tests, plain r²SCAN missed measured barriers by 0.12 eV on average."}, "notes": ["The barrier is the least energy, above the lowest form of one isolated vacancy, at which the hops that were found join into an endless path. The energy to make the vacancy, its binding to other defects, and zero-point motion are left out.", "The supercell has 48 atoms and repeats every 9.3 Å, with the crystal's lattice held. The vacancy is neutral, since the crystal is a metal.", "The potential's own values and the size corrections come from structures that the learned potential PET-MAD relaxed and DFT didn't. The potential was trained on r²SCAN.", "Only hops between Ti's own sites were tried, though in an alloy a path through another element's may be lower.", "Each energy has its own size correction, for the strain between the defect and its periodic copies, which the potential finds in a cell of 288 atoms.", "Fixed settings of the search for hops, unless a run says otherwise: BFGS relaxes the defect's forms to 0.015 eV/Å or for 150 steps, whichever comes first. A band starts with 5 to 9 images between its ends, and has springs of 1 eV/Å² and the improved tangent. FIRE moves it to 0.3 eV/Å or for 25 steps, and then, with its top image climbing and looser limits for the others, to 0.04 eV/Å or for 80 steps. A band that passes a resting place is split there. A top image that hasn't settled is then moved on its own, by BFGS. A hop is given up if its ends relax to other places, if over 0.12 eV/Å is left on its top image, or if an atom jumps over 2.2 Å between images. In a larger cell BFGS relaxes each form and saddle to 0.01 eV/Å or for 110 steps, with a saddle kept from moving along its band. Any band still running 120 minutes into the search is stopped, and so is any relaxation at 180 minutes.", "Fixed settings of DFT's correction of a hop: it takes up to 10 quasi-Newton steps, which start from the potential's force constants and move no atom over 0.2 Å. They end once the next is predicted to change the energy by under 0.02 eV, or 0.06 after the last that is allowed, and that change is added. A saddle whose first forces reach 0.15 eV/Å (rms) is also tested by a step off it, if any step is left."], "caution": "Some of these results are doubtful; see the notes after them.", "structure": {"cell": {"a": 5.747, "c": 4.631}, "sites": [["Ti", "6h", 0.8298, 0.6596, 0.25], ["Al", "2c", "1/3", "2/3", 0.25]], "relaxed_in": "r²SCAN", "starting_structure": "a calculated one from the Materials Project"}, "values": {"barrier_eV": 1.24, "path_crosses_the_crystal": "in all three directions", "hops_calculated_in_DFT": [{"between": "two Ti sites", "length_Å": 2.81, "direction": "along a", "saddle_above_the_lowest_form_eV": 1.06}, {"between": "two Ti sites", "length_Å": 2.87, "saddle_above_the_lowest_form_eV": 1.24}, {"between": "two Ti sites", "length_Å": 2.93, "direction": "along a", "saddle_above_the_lowest_form_eV": 1.39}], "neighbours_of_the_moving_atom": {"at_the_limiting_saddle": "2 Ti at 2.59 Å and 2 Al at 2.67 Å", "nearest_other_atom_there": "Ti at 3.09 Å", "nearest_Ti_there_had_they_not_moved": "2.45 Å", "nearest_Ti_when_it_is_on_its_lattice_site": "8 at 2.81 to 2.93 Å"}, "size_correction_in_the_barrier_eV": -0.01, "by_the_learned_potential_alone": {"barrier_eV": 0.92, "energies_along_the_limiting_hop_without_size_correction_eV": [0.0, 0.28, 0.71, 0.93, 0.7, 0.27, 0.0], "limiting_hop_bows_by_Å": 0.2}}, "ground_state": {"method": "r²SCAN", "program": "our DFT code", "energy_above_hull_meV_per_atom": 0, "magnetic_order": "none"}, "notes_on_the_results": {"notes": ["On the potential's vacancy and saddle, r²SCAN found forces of 0.12 eV/Å (rms). Relaxing them in r²SCAN moved atoms by up to 0.03 Å. That took 1 step for the vacancy and 1 step for the saddle.", "In the supercell the potential has 0.93 eV for the saddle that limits its own easiest path, and on the same structures, with no atom moved, a second potential, PET-OMat, has 0.99 eV.", "The search follows a limited number of forms and hops, and can miss a lower path. Of 5 candidate hops, 3 were followed to a saddle.", "The remaining notes are on the crystal's structure and ground state.", "Only estimates put some other structures of this formula higher, so one may still be lower. They rest partly on a stored DFT result in VASP's r²SCAN, shifted by a fit to the scale of our DFT code's r²SCAN, and partly on a structure that a learned potential relaxed, and DFT didn't."]}, "run_times": {"this_property": ["The learned potential PET-MAD, relaxations and nudged elastic bands for a vacancy's hops (47 atoms, at least 3 paths, minima and saddles relaxed again with 287 atoms): 59 s on 16 vCPUs (Intel Xeon).", "The learned potential PET-MAD, finite-difference Hessian to precondition DFT's steps, 4 runs (47 atoms): 34 to 52 s each on 4 vCPUs (AMD EPYC), summing to 2.8 min.", "Our DFT code, r²SCAN single point, 8 runs (47 atoms, 5×5×5 k-mesh): 71 to 92 s each on 16 vCPUs, summing to 11 min.", "Together these used 3.3 vCPU-hours."]}}